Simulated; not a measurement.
{"formula": "Rb4U5O16Cl2", "space_group": "P2_1/c", "property": "effective masses", "method": {"name": "r²SCAN without spin–orbit coupling or phonons, as the bare bands' conductivity masses, averaged over each edge's carriers at 300 K", "program": "The DFT code and BoltzTraP2 26.3.1"}, "notes": ["A carrier's mass is the harmonic mean over directions.", "The distance to the next band is the least at one k-point, among the states within 0.1 eV of the edge.", "A density-of-states mass gives the effective density of states at 300 K, and can lie under the conductivity mass where a band isn't parabolic.", "Values are capped at 50 mₑ. A heavier mass is only rough, and the interpolation's noise can make it far too light.", "In reality an actinide's 5f bands are much changed by spin–orbit coupling and by correlation, which are left out, so the figures for any edge that is made of them are only a rough guide.", "Coordinates of k are in the reciprocal axes of the conventional cell.", "The remaining notes are on the crystal's structure and ground state.", "Where empty 5f levels set the gap, that in r²SCAN can be far narrower than a hybrid functional's, and we haven't tested it against measurement.", "With spin–orbit coupling a gap in r²SCAN is usually too narrow, so it needn't be nearer the real one than the gap without."], "caution": "Some of these results are doubtful; see the notes after them.", "values": {"electron_mass_mₑ": "over 50", "electron_masses_by_direction_mₑ": {"along b": "over 50", "at 25° from the normal to the bc plane": "over 50", "along [10−1]": "over 50"}, "electron_density_of_states_mass_mₑ": 25, "effective_density_of_conduction_states_at_300_K_per_cm3": 3.2e+21, "conduction_bottom_at": "zone-boundary point k = (0, 0.5, 0.5)", "distance_to_the_next_conduction_band_eV": 0.0, "hole_mass_mₑ": 7.3, "hole_masses_by_direction_mₑ": {"at 2° from c": 4.8, "along b": 5.2, "at 2° from the normal to the bc plane": "over 50"}, "hole_density_of_states_mass_mₑ": 6.2, "effective_density_of_valence_states_at_300_K_per_cm3": 3.9e+20, "valence_top_at": "Γ", "distance_to_the_next_valence_band_eV": 0.0}, "structure": {"cell": {"a": 10.298, "b": 7.018, "c": 15.75, "beta": 115.87}, "sites": [["Rb", "4e", 0.11, 0.1296, 0.3], ["Rb", "4e", 0.4776, 0.7375, 0.9837], ["U", "2a", 0, 0, 0], ["U", "4e", 0.1949, 0.0298, 0.5963], ["U", "4e", 0.4324, 0.5144, 0.7217], ["O", "4e", 0.013, 0.7031, 0.0181], ["O", "4e", 0.1177, 0.0542, 0.6799], ["O", "4e", 0.169, 0.0434, 0.1118], ["O", "4e", 0.26, 0.0196, 0.5048], ["O", "4e", 0.359, 0.6739, 0.1854], ["O", "4e", 0.3757, 0.001, 0.3173], ["O", "4e", 0.3848, 0.2005, 0.6856], ["O", "4e", 0.488, 0.5242, 0.6267], ["Cl", "4e", 0.1658, 0.5323, 0.4063]], "relaxed_in": "r²SCAN", "starting_structure": "a measured one from the Crystallography Open Database"}, "ground_state": {"method": "r²SCAN", "program": "dft", "energy_above_hull_meV_per_atom": 0, "magnetic_order": "none"}, "notes_on_the_results": {"notes": ["Electrons, whose edge lies at the zone-boundary point k = (0, 0.5, 0.5): 270 mₑ along b, 14000 at 25° from the normal to the bc plane and 69000 along [10−1], with a harmonic mean of 800. Their density-of-states mass, with all bands and valleys, is 25.1 mₑ. Two bands meet at the edge, to within 5 meV.", "Holes, whose edge lies at Γ: 4.84 mₑ at 2° from c, 5.25 along b and 85 at 2° from the normal to the bc plane, with a harmonic mean of 7.34. Their density-of-states mass, with all bands and valleys, is 6.22 mₑ. At the edge's own wavevector, the next band lies 0.10 eV lower. Among the states within 0.1 eV of the edge, that vertical distance falls to zero.", "The gap of these bands, 1.67 eV, is well under HSE06's with spin–orbit coupling, 3.03, so their edges may be other states than the real ones, or have other shapes.", "A check of the slopes at some points suggests that the interpolation makes the holes about 8% too heavy.", "The remaining notes are on the crystal's structure and ground state.", "The ground state's band edges weren't searched for again with spin–orbit coupling, so its gap with that may be too wide."], "on_the_method": {"known_error": "We have no test on bands as narrow as its electrons' and holes', whose masses depend strongly on the functional, and whose real carriers often hop as small polarons."}}, "run_times": {"this_property": ["r²SCAN single point with band energies, 6 runs (54 atoms, 12 k-points): from 17 s (bands at 2 k-points) to 3.3 min (bands at 320 k-points) on 16 vCPUs, summing to 9.5 min.", "BoltzTraP2, band interpolation and Boltzmann transport (54 atoms, 15 bands, 159 irreducible k-points): 4 s on 4 vCPUs (AMD EPYC).", "Together these used 2.5 vCPU-hours."]}}